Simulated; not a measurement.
{"fragment": "SiH3Cl", "formula": "SiH3Cl", "covered_by": "Nb*, 26 in the cell, or 16.9 a nm²", "face": "NbSi₂(10-12)", "about": "Part of a network of reactions for the thermal atomic layer deposition of NbSi2 on itself. The slab was cut from the crystal at rev-vdW-DF2's lattice (a = 4.810, c = 6.607 Å), and is 7.6 Å thick, with its lowest 52% of atoms held and Si outermost. In rev-vdW-DF2 it had the lowest surface energy, by only 1 to 3%, of 24 endings of 6 low-index faces that aren't polar, each in its smallest cell, at chemical potentials midway between those of the film's equilibria with its two neighbouring solids. In rev-vdW-DF2's tests of this slab with Cl, CO and an adatom, a finer k-mesh than the energies' moved an energy of adsorption by up to 0.006 eV (0.5%), a wider cell (where the site was the same) by 0.01 eV (1.0%), and more held layers by 0.03 eV (2.5%), where the percentages are of those energies' mean size.", "method": "Plane-wave PAW DFT in our DFT code. rev-vdW-DF2 made the structures and vibrations, from starts that learned potentials proposed, and r²SCAN+rVV10, optB88-vdW and RPBE are single points on those structures. optB88-vdW is close kin to rev-vdW-DF2, so their agreement shows little. RPBE has no dispersion, so it binds large fragments too weakly, to the slab and to each other. A star marks what is adsorbed. Energies are electronic, with no zero-point energy unless they say so. PET-MAD ran with D3 dispersion. The slab is Nb27Si60, with its lowest 45 atoms held, in a cell of 1.53 nm² by 30 Å, with a dipole correction. Its k-mesh is 2×2 shifted for structures and 3×3 shifted for energies, which are extrapolated from a Gaussian smearing of 0.2 eV. Each energy had a search for lower electronic states. rev-vdW-DF2's also tested for a magnet, and the other methods have spin only where it found one. In a bond or a structure the slab's atoms are marked (s) and the layer's (l), and z is from the slab's highest atom under the layer alone. Atoms count as bonded within 1.22 times the sum of their covalent radii plus 0.1 Å, and hollows of different stacking aren't told apart. Wavenumbers are with the slab held still, so by the reduced mass the stretch of a bond to one of its atoms is too low, by up to about half where that atom is much the lighter. The layer is held still too, so the stretch of a heavy atom's bond to one of its light atoms can be several times too low. The layer serves as the surface. Its atoms stay near their places in the lowest arrangement found in which all touch the slab, and none of the slab's moves by over about 1.8 Å. Each energy is taken against that layer alone. Whatever the equation names is added to the whole layer. Whether such a layer would form, or last at a process's temperature, isn't tested here.", "the_layer_alone_in_rev-vdW-DF2": {"copies_by_their_bonds": {"Nb to 1 Si": 9, "Nb to 1 Nb and 2 Si": 4, "Nb to 2 Nb and 5 Si": 3, "Nb to 1 Nb and 3 Si": 3, "Nb to 3 Nb and 4 Si": 3, "Nb to 2 Nb and 3 Si": 2, "Nb to 1 Nb and 1 Si": 1, "Nb to 2 Nb and 4 Si": 1}, "contacts_of_bonding_length_between_copies": {"Nb–Nb": 82}, "it_rebuilds_the_face": "It moves atoms of the slab by up to about 1.8 Å."}, "known_errors": ["Against 9 binding energies of H, O and small molecules on Ru, Rh and Ir, derived from measurements, the mean absolute error was 0.33 eV (29% of the mean size) in rev-vdW-DF2, 0.49 (43%) in r²SCAN+rVV10, 0.33 (29%) in optB88-vdW and 0.29 (25%) in RPBE. In rev-vdW-DF2, all of them were too strong. RPBE's error is mostly that of NH₃ and two alkanes, which it binds too weakly or not at all. In rev-vdW-DF2, 7 differences between them of over 0.2 eV (0.61 on average) were 25% off, and 100% had the right sign. So rev-vdW-DF2 missed our pass mark (0.2 eV and 25%, with differences under 50% off and 85% right in sign). Trends between faces are barely tested. No measured case had a halogen, a precursor or a large ligand, or was on Mo or a compound.", "That check is of clean faces. Among spectators only two values were checked, water's binding among O on Ru and CO's barrier to burning among O on Rh (with 0.44 of a layer, against the measured 0.5), and the mean absolute error was 0.18 eV (20% of the mean size) in rev-vdW-DF2, 0.33 (37%) in r²SCAN+rVV10, 0.18 (21%) in optB88-vdW and 0.27 (30%) in RPBE. These are too few for a pass.", "A lower arrangement may exist. A fragment that is no step's reactant has seldom had such a start.", "Of 161 random states and tops on covered faces, a search twice as long from another seed found one lower by over 0.1 eV for 29 (18%), by 1.12 eV at most, and only a higher one for 25. It found one for 1 of the 2 that had none.", "In 14 random cases with no spin in the narrower cells, VASP's r²SCAN+rVV10 gave the saddles' heights over their two ends within 0.008 eV of this program's on average (1.0% of their mean size), and 0.04 eV at worst."], "search": "The learned potential PET-MAD relaxed 40 starts, and then 16 changes to the lowest. The starts brought the free molecule down onto the layer, so a lower form may lie behind a barrier. Another learned potential relaxed the lowest again, with more starts. DFT relaxed 5 of the proposed structures.", "reaction": "SiH3Cl(g) → SiH3Cl*", "its_energy_eV": {"covered": {"rev-vdW-DF2": -2.45, "r²SCAN+rVV10": -2.76, "optB88-vdW": -2.34, "RPBE": -1.92, "range": "0.84 eV, 35% of their mean size (0.42 eV without RPBE)", "signs": "agree"}}, "in_rev-vdW-DF2": {"bonded": "Si to 4 Nb; H to 1 Nb (×3)", "bonds_to_the_slab_Å": {"Si1–Nb(l)": [2.54, 2.63, 2.68, 3.19], "H2–Nb(l)": [1.91], "H3–Nb(l)": [1.92], "H4–Nb(l)": [2.0]}, "own_bonds_Å": {"Si1–H2": 1.68, "Si1–H3": 1.71, "Si1–H4": 1.65, "Si1–Cl5": 2.09}, "bader_charge_e": -1.03, "bader_charges_e": {"Si1": 1.49, "H2": -0.59, "H3": -0.57, "H4": -0.62, "Cl5": -0.74}, "work_function_eV": {"the_layer_alone": 4.07, "with_it": 4.48}, "wavenumbers_cm-1": "54 80 191 226 247 428 520 533 728 1091 1159 1230 1348 1414 1434", "structure_Å": "Si1 0.00 0.00 3.87; H2 -1.27 1.05 3.51; H3 1.13 -1.26 4.07; H4 1.07 1.23 4.14; Cl5 -0.73 -0.25 5.82; Nb(l) 1.61 1.35 2.21; Nb(l) 1.05 -1.58 2.18; Nb(l) -0.94 1.01 1.63; Nb(l) -1.57 -2.23 2.22"}, "notes": ["So that value says nothing of the layer's effect, and isn't given."], "doubts": ["Some of these results are doubtful; see the notes after them."], "notes_on_the_results": {"doubts": ["In rev-vdW-DF2 4 of 5 starts of SiH3Cl* didn't stay as they were. The lowest of those became Cl* + 3 H* + Si*, 4.33 eV below the given state, which may be short-lived.", "On PET-MAD 34 of 40 starts of SiH3Cl* broke up, so it may split as it lands. Its state is only the lowest that stayed whole.", "The layer itself may not last. In rev-vdW-DF2 a structure of it in which one of the slab's atoms left its site lay 1.15 eV lower, and was set aside."]}, "run_times": ["a search for a fragment's layers with the learned potential PET-MAD (117 atoms): 2,998 s on 16 vCPUs (AMD EPYC).", "anneals by molecular dynamics, and relaxations with a learned potential, and not DFT (113 atoms): 100 s on one shared H100.", "relaxations with a learned potential, and not DFT, 2 runs (113 to 118 atoms): 2 to 12 s each on one shared H100.", "rev-vdW-DF2 relaxation of a slab in our DFT code, 10 runs (113 to 118 atoms): 235 to 1,998 s each on 16 vCPUs (AMD EPYC, Intel Xeon).", "rev-vdW-DF2 single point on a slab in our DFT code, with a search for lower electronic states, 4 runs (113 to 118 atoms): 52 to 1,480 s each on 16 vCPUs (AMD EPYC, Intel Xeon).", "a search for a fragment's poses with the learned potential PET-MAD (118 atoms): 487 s on 16 vCPUs (Intel Xeon).", "r²SCAN+rVV10 single point on a slab in our DFT code, with a search for lower electronic states, 2 runs (113 to 118 atoms): 257 to 331 s each on 16 vCPUs (AMD EPYC).", "optB88-vdW single point on a slab in our DFT code, with a search for lower electronic states, 2 runs (113 to 118 atoms): 126 to 240 s each on 16 vCPUs (Intel Xeon).", "RPBE single point on a slab in our DFT code, with a search for lower electronic states, 2 runs (113 to 118 atoms): 78 to 272 s each on 16 vCPUs (AMD EPYC, Intel Xeon).", "rev-vdW-DF2 force constants of an adsorbate by finite differences in our DFT code (118 atoms): 975 s on 16 vCPUs (Intel Xeon)."]}